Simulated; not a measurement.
{"formula": "La4RuSn2", "space_group": "C2/m", "property": "relaxed structure and formation energy", "method": {"name": "r²SCAN", "program": "dft", "known_error": "On alloys and other crystals with few anions or none in our tests, it missed measured formation enthalpies by 0.05 eV per atom and volumes by 1.5% on average. Its competing phases and elements may have used any of our builds. Put on one zero, their energies agreed within 0.13 meV per atom in nine of ten, but about one magnetic run in fifty ended in another state."}, "notes": ["A learned potential took the relaxation's first steps, and DFT finished it. No distortion of lower symmetry was looked for, except any that an order of spins or orbitals brings, so the crystal may be unstable against one.", "The values with spin–orbit coupling rest on a further run, with no atom moved. All the others leave it out.", "The hull is built from a list of measured and predicted phases of these elements, in the same method. Most of those were relaxed by a learned potential and then loosely by DFT, which in a few left the potential's cell as it was.", "In our tests the cohesive energies of 22 transition metals missed by 0.4 eV per atom on average, and a compound carries its elements' errors in proportion.", "The states at the Fermi level are averaged over about 0.1 eV.", "A label such as La1 counts that element's sites, in the structure's order.", "The formation energy is relative to double hcp La, hcp Ru and grey Sn.", "Our list of phases has no other structure of this formula, so none was compared.", "r²SCAN puts grey tin, the reference for Sn, about 0.1 eV per atom too far below white tin, the metal (against the real difference in Mehl et al., arXiv:2010.07168). So a metal's formation energy can be about 0.1 eV too high for each Sn atom, as our fit to measured intermetallics also finds, with a wide scatter. That changes its energy above the hull only where elemental Sn is a competing phase."], "structure": {"cell": {"a": 11.825, "b": 4.811, "c": 8.856, "beta": 120.77}, "sites": [["La", "4i", 0.0678, 0, 0.3434], ["La", "4i", 0.3283, 0, 0.9436], ["Ru", "2a", 0, 0, 0], ["Sn", "4i", 0.3561, 0, 0.3456]], "relaxed_in": "r²SCAN", "before_relaxation": {"source": "a calculated one from the Alexandria database", "space_group": "C2/m", "cell": {"a": 11.792, "b": 4.818, "c": 8.911, "beta": 121.56}, "sites": [["La", "4i", 0.0677, 0, 0.347], ["La", "4i", 0.3297, 0, 0.9445], ["Ru", "2a", 0, 0, 0], ["Sn", "4i", 0.3527, 0, 0.3422]]}}, "values": {"formation_energy_eV_per_atom": -0.683, "energy_above_hull_meV_per_atom": 51, "cohesive_energy_eV_per_atom": 4.76, "band_gap_eV": 0.0, "states_at_fermi_level_per_eV_per_atom": 0.66, "unenhanced_sommerfeld_coefficient_mJ_per_K2_per_mol_of_atoms": 1.54, "density_g_per_cm3": 6.86, "volume_Å3_per_atom": 30.92, "magnetic_order": "none", "formation_energy_with_spin_orbit_eV_per_atom": -0.684, "band_gap_with_spin_orbit_eV": 0.0, "states_at_fermi_level_with_spin_orbit_per_eV_per_atom": 0.66, "dimensions_of_bonding": 3, "is_polar": false, "nearest_neighbours_Å": {"La–Ru": 2.72, "Sn–Sn": 3.09}, "neighbours": {"La1": "1 Ru at 2.72 Å, 5 Sn (1 at 3.40, 2 at 3.41 and 2 at 3.48 Å) and 6 La at 3.85 to 4.12 Å", "La2": "2 Ru at 3.02 Å (106° apart), 3 Sn (2 at 3.37 and 1 at 3.40 Å) and 8 La at 3.48 to 4.12 Å", "Ru": "6 La (2 at 2.72 and 4 at 3.02 Å) and 2 Sn at 3.73 Å", "Sn": "1 Sn at 3.09 Å, 8 La at 3.37 to 3.48 Å and 1 Ru at 3.73 Å"}, "lowest_mixture_of_other_formulas": [{"formula": "La3RuSn", "space_group": "Pnma", "share_of_atoms": 0.571, "formation_energy_eV_per_atom": -0.632, "structure_is_by_analogy": true}, {"formula": "La4Sn3", "space_group": "I-43d", "share_of_atoms": 0.4, "formation_energy_eV_per_atom": -0.931, "structure_is_by_analogy": true}, {"formula": "Ru", "share_of_atoms": 0.029}], "energy_above_that_mixture_meV_per_atom": 51}, "notes_on_the_results": {"notes": ["No lower state came from starting with parallel or opposed spins. The first, coarse run had moments, which died in the relaxation."]}, "run_times": {"relaxation_and_ground_state": ["The learned potential PET-MAD, first guess at the structure, which DFT may not use (7 atoms): 15 s on 4 vCPUs (AMD EPYC).", "r²SCAN single point, 9 runs (7 atoms): from 14 s (192 k-points, light settings) to 55 s (180 k-points, spin-polarised, light settings) on 4 vCPUs (AMD EPYC), summing to 4.6 min.", "r²SCAN single point, 4 runs (14 atoms, spin-polarised, light settings): from 18 s (90 k-points) to 29 s (96 k-points) on 16 vCPUs (AMD EPYC), summing to 98 s.", "r²SCAN relaxation, 2 runs (7 atoms, 192 k-points, spin-polarised, 7 steps): 26 to 33 s each on 16 vCPUs (AMD EPYC).", "r²SCAN single point with band energies (7 atoms, 240 k-points, bands at 290 k-points): 16 s on 16 vCPUs (AMD EPYC).", "r²SCAN single point with density of states (7 atoms, 100 k-points, 800-point k-mesh for the density of states): 11 s on 16 vCPUs (AMD EPYC).", "r²SCAN+SOC single point with density of states (7 atoms, 100 k-points, 800-point k-mesh for the density of states): 40 s on 16 vCPUs (AMD EPYC).", "Together these used 79 vCPU-minutes."]}}